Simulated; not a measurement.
{"formula": "BaLa4Ti4O15", "space_group": "P-3c1", "property": "electric field gradients and quadrupole couplings", "method": {"name": "r²SCAN", "program": "dft", "known_error": "In our tests on 74 crystals, 83 quadrupole couplings of various elements lay typically 10% from the measured ones, and within 25% four times in five, though small ones can be far off."}, "notes": ["The gradients are for atoms at rest. Vzz is the tensor's principal value of largest size. A coupling is the size of eQVzz/h, for the isotope's tabulated quadrupole moment Q (Stone, IAEA, INDC(NDS)-0833, 2021). A site's number counts its element's sites in the structure's order.", "The remaining notes are on the crystal's structure and ground state.", "In a wide-gap oxide of Ti, V, Nb, Ta, Mo or W, the gap in r²SCAN is typically 0 to 15% below the measured edge of absorption, by our tests."], "caution": "Some of these results are doubtful; see the notes after them.", "structure": {"cell": {"a": 5.586, "c": 22.044}, "sites": [["Ba", "2a", 0, 0, 0.25], ["La", "4d", "1/3", "2/3", 0.0401], ["La", "4d", "1/3", "2/3", 0.3579], ["Ti", "4c", 0, 0, 0.0889], ["Ti", "4d", "1/3", "2/3", 0.1977], ["O", "6f", 0.4764, 0, 0.25], ["O", "12g", 0.1054, 0.3392, 0.4476], ["O", "12g", 0.1161, 0.3423, 0.6471]], "relaxed_in": "r²SCAN", "starting_structure": "a calculated one from the Alexandria database"}, "values": {"sites": {"Ba": {"Vzz_1e21_V_per_m2": 4.37, "asymmetry": 0.0, "isotope": "137Ba", "quadrupole_coupling_size_MHz": 24.9, "highest_NQR_line_MHz": 12.5}, "La1": {"Vzz_1e21_V_per_m2": 3.93, "asymmetry": 0.0, "Vzz_axis": "along c", "isotope": "139La", "quadrupole_coupling_size_MHz": 19.6, "highest_NQR_line_MHz": 4.2}, "La2": {"Vzz_1e21_V_per_m2": 1.94, "asymmetry": 0.0, "Vzz_axis": "along c", "isotope": "139La", "quadrupole_coupling_size_MHz": 9.64, "highest_NQR_line_MHz": 2.07}, "Ti1": {"Vzz_1e21_V_per_m2": 4.78, "asymmetry": 0.0, "isotope": "49Ti", "quadrupole_coupling_size_MHz": 28.5, "highest_NQR_line_MHz": 6.11}, "Ti2": {"Vzz_1e21_V_per_m2": 0.061, "asymmetry": 0.0, "isotope": "49Ti", "quadrupole_coupling_size_MHz": 0.367, "highest_NQR_line_MHz": 0.079}, "O1": {"Vzz_1e21_V_per_m2": -2.19, "asymmetry": 0.47, "isotope": "17O", "quadrupole_coupling_size_MHz": 1.35, "highest_NQR_line_MHz": 0.39}, "O2": {"Vzz_1e21_V_per_m2": -1.21, "asymmetry": 0.51, "isotope": "17O", "quadrupole_coupling_size_MHz": 0.747, "highest_NQR_line_MHz": 0.214}, "O3": {"Vzz_1e21_V_per_m2": 1.8, "asymmetry": 0.92, "isotope": "17O", "quadrupole_coupling_size_MHz": 1.11, "highest_NQR_line_MHz": 0.298}}}, "ground_state": {"method": "r²SCAN", "program": "dft", "energy_above_hull_meV_per_atom": 20, "magnetic_order": "none"}, "notes_on_the_results": {"notes": ["Where the asymmetry is near 1, Vzz's sign and axis say little.", "The remaining notes are on the crystal's structure and ground state.", "Another structure of this formula, one from the Materials Project in space group P3c1, lies 9 meV per atom below the crystal."]}, "run_times": {"this_property": ["r²SCAN single point with electric field gradients (48 atoms, 98 k-points): 21 s on 16 vCPUs (Intel Xeon)."]}}